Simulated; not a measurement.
{"formula": "Cu3AsS4", "space_group": "P-43m", "property": "dilute substitutional solute", "of": {"solute": "Ni"}, "method": {"name": "r²SCAN supercell, relaxed in a fixed cell and corrected for its strain", "program": "dft", "known_error": "In pure non-magnetic metals, plain r²SCAN missed 22 measured heats of solution by 0.13 eV on average and up to 0.5, 32 changes of volume by 0.6 Å³ and up to 3.8, with transition metals' the worst, and 18 bindings with a vacancy by 0.07 eV and up to 0.2, and all three heats at saturation were 0.3 to 0.7 eV too high; no compound was checked."}, "notes": ["Those differ slightly, which adds to the error of any difference between the runs, and can by itself fail a check.", "One atom of Ni took the place of one of As or Cu or S in a supercell of 64 atoms that repeats every 10.5 Å, and the atoms were relaxed in the fixed cell. Each of three unlike sites was calculated.", "The remaining notes are on the crystal's structure and ground state.", "A real form can lie above another if it is made at high pressure or temperature. DFT can also misrank two forms, as r²SCAN puts rutile above anatase, and hcp Co above bcc.", "r²SCAN puts Cu's and Ag's filled d levels too high, so such a compound's gap is typically 0.6 to 1.1 eV too narrow, and can close."], "structure": {"cell": {"a": 5.259}, "sites": [["Cu", "3c", 0, 0.5, 0.5], ["As", "1a", 0, 0, 0], ["S", "4e", 0.2525, 0.2525, 0.2525]], "relaxed_in": "r²SCAN", "starting_structure": "a calculated one from the Materials Project"}, "values": {"replaces": "As", "heat_of_solution_from_its_element_eV": -1.21, "chemical_potential_of_the_replaced_atom_for_that_heat_from_its_element_eV": -0.7, "heat_of_solution_at_saturation_eV": 0.07, "change_of_volume_Å3_per_solute_atom": -10.0, "solute_moment_μB": 0.9}, "ground_state": {"method": "r²SCAN", "program": "dft", "energy_above_hull_meV_per_atom": 37, "magnetic_order": "none"}, "notes_on_the_results": {"notes": ["Its heat of solution on As is −1.21 eV, counted from ferromagnetic fcc Ni (space group Fm-3m), so dissolving it gives off heat. By these energies the host lies above a mixture of other phases, and so can't grow in equilibrium. The conditions that those would set stand in for its growth, with a chemical potential, counted from the element at 0 K, of −0.70 eV for As. The heat would be −0.56 eV on Cu and 2.60 eV on S. At saturation the heat on As is 0.07 eV, with chemical potentials, counted from the elements at 0 K, of −1.29 eV for Ni and −0.70 eV for As, in equilibrium with elemental S, solid Cu₉As₄S₁₂ (structure by analogy), solid CuS from our own calculations and solid NiS₂ from the Materials Project. That heat depends on how stable solid Cu₉As₄S₁₂ and solid CuS really are, for which only a predicted structure was used. The higher the heat at saturation, the less dissolves. The host lies 37 meV per atom above its competing phases of other formulas, and is taken as level with them for the chemical potentials, which is a convention: setting them by the host and some of those phases could move a heat by many times that much.", "With the Ni on As, relaxing moves the nearest atoms: 4 S by 0.10 Å inwards. The Ni stays on the site, and as nearest neighbours has 4 S at 2.20 Å. By the cell's stress and the host's bulk modulus, each atom of Ni would shrink the crystal by 10.0 Å³, or 55% of a mean atom's volume. For the fixed cell's strain, 0.01 eV has been taken off its energy there. The Ni has a moment of 0.92 μB. A real solute's may fluctuate or be screened, which this calculation can't show, and its size and heat depend on it. The cell has a net moment of 0.80 μB, along the solute's.", "On Cu the Ni would change the volume by −1.0 Å³, has a moment of 0.83 μB, and has 4 S at 2.21 Å. On S it would change the volume by +2.1 Å³, has a moment of 0.79 μB, and has 1 As at 2.30 Å and 3 Cu at 2.52 Å.", "No site between the atoms was calculated. Each cell was relaxed again after the Ni had been pushed 0.3 Å off its place, so that no symmetry could hold it. That gained no more than 0.02 eV. A lower form may still have been missed. Zero-point motion and the entropy of vibrations are left out.", "The remaining notes are on the crystal's structure and ground state.", "Another structure of this formula, one built by analogy with a form of Cu₃SbS₄, in space group I-42m, lies 14 meV per atom below the crystal."]}, "run_times": {"this_property": ["Choice of a supercell: 2 s on 16 vCPUs (AMD EPYC).", "r²SCAN single point (8 atoms, 1,024 k-points): 18 s on 4 vCPUs (Intel Xeon 6975P-C).", "r²SCAN single point, 2 runs (8 atoms, 1,024 k-points): 12 to 19 s each on 4 vCPUs (AMD EPYC).", "r²SCAN single point, 5 runs (64 atoms, spin-polarised): from 40 s (3×3×3 k-mesh) to 4.9 min (128 k-points) on 16 vCPUs (AMD EPYC), summing to 13 min.", "r²SCAN relaxation in a fixed cell, 12 runs (64 atoms, 3×3×3 k-mesh): from 23 s (4 steps) to 5.7 min (spin-polarised, 5 steps) on 16 vCPUs (AMD EPYC), summing to 26 min.", "r²SCAN single point (64 atoms, 3×3×3 k-mesh, spin-polarised): 6.2 min on 16 vCPUs (AMD EPYC).", "Together these used 12 vCPU-hours.", "Its runs, timed or not, include those on the perfect crystal, but not any shared ones behind its elements' energies and its competing phases."]}}